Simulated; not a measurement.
{"formula": "Tl2Ba2O5", "space_group": "Pnma", "property": "spin–orbit splittings at the band edges", "method": {"name": "r²SCAN with spin–orbit coupling", "program": "dft", "known_error": "In our tests on 11 semiconductors with no atom heavier than tellurium, r²SCAN's split-off energies were typically 5% under the measured ones (in Carrier and Wei, arXiv:cond-mat/0403409), while its gaps are usually too narrow, and its spin splittings have had only one test against measurement (Sakano et al., arXiv:1205.3005)."}, "notes": ["The bands, and so the gap, were made self-consistent with spin–orbit coupling, with no atom moved.", "The crystal has an inversion, which with time reversal keeps every level twofold, so no band's spins are split.", "Coordinates of k are in the reciprocal axes of the conventional cell."], "values": {"r²SCAN_gap_without_the_coupling_eV": 0.77, "r²SCAN_gap_with_the_coupling_eV": 0.77, "valence_top_at": "Γ", "conduction_bottom_at": "near k = (0.08, 0, 0)", "valence_spin_splitting_meV": 0, "valence_spin_splitting_coefficient_α_eV_Å": 0, "conduction_spin_splitting_meV": 0, "conduction_spin_splitting_coefficient_α_eV_Å": 0}, "structure": {"cell": {"a": 6.072, "b": 17.265, "c": 6.307}, "sites": [["Tl", "4a", 0, 0, 0], ["Tl", "4c", 0.0249, 0.25, 0.0521], ["Ba", "8d", 0.0056, 0.1108, 0.5161], ["O", "4c", 0.3878, 0.25, 0.1198], ["O", "8d", 0.038, 0.6382, 0.0675], ["O", "8d", 0.2576, 0.5129, 0.729]], "relaxed_in": "r²SCAN", "starting_structure": "a measured one from the Crystallography Open Database"}, "ground_state": {"method": "r²SCAN", "program": "dft", "energy_above_hull_meV_per_atom": 0, "magnetic_order": "none"}, "notes_on_the_results": {"notes": ["Without the coupling, neither edge is a threefold level that lies clear of the other bands, so no split-off energy is given.", "The remaining notes are on the crystal's structure and ground state.", "At its size, the gap in r²SCAN is typically 20 to 40% too narrow, by our tests, and can be under half the real one."]}, "run_times": {"this_property": ["r²SCAN+SOC single point with band energies (36 atoms, 36 k-points, with a search for the band edges over many further k-points): 32 s on 16 vCPUs (AMD EPYC)."]}}